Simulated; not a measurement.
{"property": "capture of carriers at a defect's level", "host": "wurtzite AlN", "formula": "AlN", "space_group": "P6_3mc", "defect": "S on a site of N next to Zr on a site of Al", "symbol": "S_N–Zr_Al", "level": "(+1/0)", "series": ["Capture at the levels of S_N–Zr_Al in wurtzite AlN", "Capture at the (+1/0) level of S_N in wurtzite AlN, alone and with a neighbouring defect", "Capture at the (+1/0) level of Zr_Al in wurtzite AlN, alone and with a neighbouring defect"], "method": "Every value is calculated by DFT, and not measured, in our plane-wave PAW DFT code. Each is under its method's name: the screened hybrid HSE06; DD-r²SCAN, which is r²SCAN with a share of 1/ε∞ = 0.236 of unscreened exact exchange; the middle-range hybrid HISS; or plain r²SCAN, whose gap is too narrow. The cell has 160 sites, on r²SCAN's lattice, with one mean-value k-point and smooth cutoffs centred on 480 eV (HSE06 and HISS) and 510 eV (DD-r²SCAN and r²SCAN). Each charge's start came from a search of many sites, shapes and spins in r²SCAN and HSE06, on an earlier build. HSE06 relaxed those starts. To find two states that a downhill path joins, one charge's structure is then given the other charge and relaxed. Each method relaxed both states at those spins, and followed each along the line through the minima, with closed shells kept unpolarised. Lower electronic states were searched for at both minima's structures, and not at the other points. The points take a looser SCF tolerance than the default, which moved a test's energy by under 0.2 meV. Where the carrier leaves its orbital on the defect, the difference of the two curves is extended as a straight line. Levels have Kumagai and Oba's correction (Phys. Rev. B 89, 195205), and count from that method's own band edges. The ions beyond the cell are added, as a second vibration that a point charge displaces, to the relaxation energies, Huang–Rhys factors, light, barriers and cross-sections. Cross-sections follow Alkauskas, Yan and Van de Walle (Phys. Rev. B 90, 075202), on each method's anharmonic curves. All take HSE06's electron–phonon coupling with the bands within 26 meV of the edge, uncorrected for the cell's charge, and a point charge's Sommerfeld factor at HSE06's harmonic mean mass. That analysis is by our own code. There is no spin–orbit coupling, dispersion term, vibrational entropy or narrowing of the gap by vibrations.", "lab_check": {"result": "This kind missed most of the marks that were set before it was compared with measurements. Only its levels passed. The figures are HSE06's, mostly for Si, Ge and GaN, and no gate oxide or silicon nitride was checked.", "levels": "Passed in HSE06 and DD-r²SCAN, and missed in the other two. 55 of 57 were found, and missed by 0.13 eV on average (10% of the gap), and by up to 0.67. DD-r²SCAN's missed by 0.13, HISS's by 0.18 and r²SCAN's by 0.28. Differences within a host missed by 0.14 eV, which is 90% of their mean size, though those over 0.2 eV had the right sign in 93% of pairs. The only three in oxides (Ga₂O₃ and ZnO) were all about 0.4 eV too shallow (34 to 71% of their depth). HSE06's gaps of GaN and AlN are 8% too narrow, and the other hybrids' 5 to 16% too wide. Oxides' gaps may be further off.", "relaxation_energies": "Missed. 20 were too large by 0.17 eV on average (53% of the measured mean), as an offset and not a factor, and the other hybrids' were larger still. In GaN about 0.07 eV of that comes from how the measured ones are defined. Changes within a host were good to 28%, and those over 0.1 eV had the right sign in 96% of pairs. Ten phonon energies were 37% too low, largely as they leave out the ions beyond the cell.", "light": "Missed. All 16 energies were too low, by 0.45 eV on average (17%; DD-r²SCAN's missed by 12% and HISS's by 11%) and by up to 1.3 in ZnO, though changes over 0.2 eV within a host all had the right sign. Ten widths in GaN were within 11% on average, but their order was unreliable.", "cross_sections": "Missed badly. 30 of 44 got a value. The 16 that release under three times their relaxation energy were off by a median factor of 10, and by up to 10⁵. The other 14 were off by a median factor of about 6,000, and by up to 10¹⁰ or more, nearly all too low, as were all 7 at attractive centres.", "barriers": "Missed. The cross-sections' own had a value for only 11, which missed by 0.02 eV on average, or as much as their size. Of the 16 classical barriers on the curves, 8 were under 0.1 eV, and the rest were 0.12 to 2.3 eV. So a high barrier or a small cross-section here doesn't show that the real capture is slow."}, "known_error": "A random sample, of 69 levels of 25 defects, was repeated in HSE06 in a cell about twice as large, at one k-point. In gaps over 2 eV the levels moved by 0.3% of the gap on average, the relaxation energies by 1.5% of their mean and the barriers by 5% of theirs. In narrower gaps those were 1.3%, 7% and 27%, the last mostly in a few cases. Cross-sections typically moved under twofold, but at worst by over 10⁵ (in Ge). By the later, fuller set of those repeats, about one in nine distances between the minima, and one in seven Huang–Rhys factors, moved by 10% or more. Searching 26 crossings in all coordinates changed their barriers by about 20% of their mean, and lowered 5 by over 0.1 eV. In a small cell, VASP's HSE06 repeated 172 sums of the two relaxation energies to 0.3% of their mean in the wider gaps, and to 0.5% in the narrower. In one more it ended in another electronic state, and was 55% higher. A barrier that rests on an extended curve is rough. Searching 61 defects again, with three times the random moves, found a lower state at 7 of their 183 stable charges (4%).", "definitions": "Q is the mass-weighted distance along the straight line from the higher charge's minimum (x = 0) to the lower's (x = 1). A charge's relaxation energy is its energy at the other's structure above its own minimum. Its phonon energy is from the cell's curvature along Q about that minimum, and its Huang–Rhys factor counts the phonons in its relaxation. A barrier on the curves is the least classical energy at which the two states meet, with the carrier at its band's edge. Tunnelling or a crossing off the line can make a real activation energy far lower, and a repulsive centre's field adds to it. Marcus's is (released − λ)²/4λ, for the mean relaxation energy λ, where the two are within twofold. A capture is inverted if it releases more than the final charge's relaxation energy. Light's energies are vertical ones, between the level and that band's edge. They're given where they lie in the gap and both charges keep the carrier on the defect, and don't show that it glows. A width is at half height, for a Gaussian. It takes one vibration along the line for all those in the cell, and so is narrower than they would give wherever soft and stiff ones both take part. A cross-section is for direct capture by many phonons alone, into one final structure, and is the coefficient over √(3kT/m), with the density-of-states mass. It leaves out capture through excited or hydrogen-like states, other vibrations, Auger capture and light, so a real one can be far larger. The carrier is taken to be in its band, though many oxides trap holes by themselves. A host's atom between the sites, with an empty site beside it, has sometimes just swung aside by about 1 Å, with its bonds whole. A small v is a vacancy.", "band_gap_eV": {"HSE06": 5.59, "DD-r²SCAN": 6.65, "HISS": 6.62, "r²SCAN": 4.91}, "level_above_valence_band_eV": {"HSE06": 4.36, "DD-r²SCAN": 4.92, "HISS": 4.94, "r²SCAN": 3.81}, "distance_between_the_minima_u½Å": {"HSE06": 1.18, "DD-r²SCAN": 1.2, "HISS": 1.17, "r²SCAN": 1.2}, "longest_move_of_an_atom_Å": {"HSE06": 0.09, "DD-r²SCAN": 0.09, "HISS": 0.09, "r²SCAN": 0.09}, "part_of_each_relaxation_energy_from_ions_beyond_the_cell_eV": 0.2, "states": [{"charge": 1, "net_spin_μB": 1, "structure_in_HSE06": "One S lies on a 4-fold site of N, with 3 Al at 2.20 to 2.21 Å and 1 Zr at 2.44 Å. One Zr lies 0.57 Å from a 4-fold site of Al, with 4 N at 2.03 to 2.42 Å and 1 S at 2.44 Å. Those two atoms are 2.44 Å apart.", "relaxation_energy_eV": {"HSE06": 0.59, "DD-r²SCAN": 0.63, "HISS": 0.64, "r²SCAN": 0.58}, "phonon_energy_meV": {"HSE06": 49, "DD-r²SCAN": 51, "HISS": 53, "r²SCAN": 48}, "Huang_Rhys_factor": {"HSE06": 9.7, "DD-r²SCAN": 10.0, "HISS": 10.0, "r²SCAN": 9.7}}, {"charge": 0, "net_spin_μB": 2, "structure_in_HSE06": "One S lies on a 4-fold site of N, with 3 Al at 2.19 Å and 1 Zr at 2.43 Å. One Zr lies 0.57 Å from a 4-fold site of Al, with 4 N at 2.12 to 2.46 Å and 1 S at 2.43 Å. Those two atoms are 2.43 Å apart.", "relaxation_energy_eV": {"HSE06": 0.57, "DD-r²SCAN": 0.61, "HISS": 0.62, "r²SCAN": 0.56}, "phonon_energy_meV": {"HSE06": 47, "DD-r²SCAN": 48, "HISS": 50, "r²SCAN": 46}, "Huang_Rhys_factor": {"HSE06": 9.6, "DD-r²SCAN": 10.0, "HISS": 10.0, "r²SCAN": 9.6}}], "electron_capture": {"reaction": "S_N–Zr_Al(+1) + e⁻ → S_N–Zr_Al(0)", "centre": "attractive", "energy_released_eV": {"HSE06": 1.23, "DD-r²SCAN": 1.72, "HISS": 1.68, "r²SCAN": 1.1}, "Marcus's_barrier_eV": {"HSE06": 0.18, "DD-r²SCAN": 0.5, "HISS": 0.44, "r²SCAN": 0.12}, "emitted_light_eV": {"HSE06": 0.66, "DD-r²SCAN": 1.12, "HISS": 1.06, "r²SCAN": 0.54}, "its_width_at_0_K_eV": {"HSE06": 0.47, "DD-r²SCAN": 0.48, "HISS": 0.49}, "absorbed_light_that_frees_the_carrier_eV": {"HSE06": 1.82, "DD-r²SCAN": 2.35, "HISS": 2.32, "r²SCAN": 1.67}, "doubts_on_the_cross_section": "The coupling is that of one of several orbitals of nearly the same energy, so the carrier's own may differ. An attractive centre often captures much faster through its hydrogen-like states.", "direct_multiphonon_cross_section_at_300_K_cm²": {"HSE06": 3.7e-17, "DD-r²SCAN": 2.6e-19, "HISS": 5.8e-19, "r²SCAN": 1.1e-16}, "its_range_among_the_hybrids_in_decades": 2.2, "in_HSE06": {"coupling_eV_per_u½Å": 0.0072, "coupling_taken_at": "S_N–Zr_Al(0)", "Sommerfeld_factor_at_300_K": 11.0, "coefficient_at_300_K_cm³_per_s": 8e-10, "cross_section_cm²": {"150 K": 5.4e-17, "450 K": 3.9e-17}, "its_activation_energy_near_300_K_eV": 0.0}}, "hole_capture": {"reaction": "S_N–Zr_Al(0) + h⁺ → S_N–Zr_Al(+1)", "centre": "neutral", "energy_released_eV": {"HSE06": 4.36, "DD-r²SCAN": 4.92, "HISS": 4.94, "r²SCAN": 3.81}, "barrier_rests_on_an_extended_curve_in": "HSE06, DD-r²SCAN, HISS and r²SCAN", "barrier_on_the_curves_eV": {"HSE06": "over 2.5", "DD-r²SCAN": "over 2.5", "HISS": "over 2.5", "r²SCAN": "over 2.5"}, "Marcus's_barrier_eV": {"HSE06": "over 2.5", "DD-r²SCAN": "over 2.5", "HISS": "over 2.5", "r²SCAN": "over 2.5"}, "emitted_light_eV": {"HSE06": 3.77, "DD-r²SCAN": 4.3, "HISS": 4.3, "r²SCAN": 3.23}, "its_width_at_0_K_eV": {"HSE06": 0.47, "DD-r²SCAN": 0.48, "HISS": 0.49, "r²SCAN": 0.46}, "absorbed_light_that_frees_the_carrier_eV": {"HSE06": 4.93, "DD-r²SCAN": 5.53, "HISS": 5.55, "r²SCAN": 4.37}, "doubts_on_the_cross_section": "In HSE06 the capture releases over three times its relaxation energy, where one vibration gives far too little, and other routes usually take over.", "direct_multiphonon_cross_section_at_300_K_cm²": {"HSE06": "under 1e-24", "DD-r²SCAN": "under 1e-24", "HISS": "under 1e-24", "r²SCAN": "under 1e-24"}, "in_HSE06": {"coupling_eV_per_u½Å": 0.0088, "coupling_taken_at": "S_N–Zr_Al(+1)", "Sommerfeld_factor_at_300_K": 1.0}}, "agreement_between_methods": {"the_level_lies": {"in the gap's upper half": "HSE06, DD-r²SCAN, HISS and r²SCAN"}, "the_lower_barrier_on_the_curves_is": {"the electron's": "HSE06, DD-r²SCAN, HISS and r²SCAN"}, "the_electron's_capture_is": {"inverted": "HSE06, DD-r²SCAN, HISS and r²SCAN"}, "the_hole's_capture_is": {"inverted": "HSE06, DD-r²SCAN, HISS and r²SCAN"}, "range_of_λ_among_the_hybrids_as_percent_of_its_mean": 8}, "atoms_in_HSE06": {"orbital_that_takes_the_carrier": "By Löwdin's projections at x = 0.5 and one k-point, which can make like atoms differ, it has 67% on Zr1 (mostly d), and 2% on the half of the atoms that is furthest from the defect.", "bonds_and_near_distances_that_change_most_Å_from_+1_to_0": ["N1–Zr1 2.029 → 2.126", "N2–Zr1 2.061 → 2.121", "N4–Al6 1.975 → 1.921", "N4–Zr1 2.417 → 2.461", "Al4–N1 1.904 → 1.865", "Al5–N1 1.872 → 1.833"], "columns": "atom | place at x = 0, in Å from the defect's middle | move to x = 1, in Å | moments at x = 0 and 1, in μB | Bader charges likewise", "nearest_atoms": ["S1 | 0.03 0.04 1.22 | 0.00 0.00 -0.02 | 0.07 0.14 | -1.66 -1.75", "Zr1 | -0.03 -0.04 -1.22 | 0.06 0.07 -0.01 | 0.55 1.00 | 1.95 1.62", "N1 | 0.05 -2.06 -1.38 | -0.02 -0.03 0.00 | 0.01 0.05 | -2.30 -2.38", "N2 | -1.74 1.10 -1.37 | -0.05 0.00 0.00 | 0.02 0.05 | -2.31 -2.38", "N3 | 1.78 1.06 -1.35 | 0.08 0.04 -0.03 | 0.04 0.05 | -2.33 -2.38", "Al1 | 1.83 1.08 1.93 | -0.02 -0.01 0.00 | 0.02 0.03 | 2.46 2.46", "Al2 | -1.77 1.08 1.93 | 0.02 -0.01 0.00 | 0.01 0.03 | 2.46 2.46", "Al3 | 0.03 -2.05 1.93 | 0.00 0.02 0.00 | 0.01 0.03 | 2.46 2.46", "N4 | 0.03 0.04 -3.63 | 0.00 0.00 -0.06 | 0.03 0.05 | -2.45 -2.50", "Al4 | 0.03 -1.90 -3.28 | 0.00 0.03 0.04 | 0.02 0.06 | 2.48 2.47", "Al5 | -1.54 -2.73 -0.67 | 0.01 0.01 0.00 | 0.02 0.03 | 2.48 2.48", "Al6 | 0.04 0.04 -5.61 | 0.00 0.00 -0.01 | 0.00 0.01 | 2.48 2.48"]}, "curves_in_HSE06": {"columns": "x | Q in u½Å | the cell's energy in eV above its own minimum, of S_N–Zr_Al(+1) | of S_N–Zr_Al(0). Brackets mark a point that the curve leaves out, as one charge's electrons are changing their state there or before it, and a dash one that wasn't obtained.", "points": ["-2.46 | -2.89 | 2.605 | –", "-1.82 | -2.14 | 1.406 | (2.877)", "-1.20 | -1.41 | 0.606 | 1.809", "-0.59 | -0.70 | 0.144 | 0.944", "0.00 | 0.00 | 0.000 | 0.371", "0.25 | 0.29 | 0.025 | 0.208", "0.50 | 0.59 | 0.100 | 0.092", "0.75 | 0.88 | 0.223 | 0.023", "1.00 | 1.18 | 0.392 | 0.000", "1.62 | 1.90 | (0.839) | 0.138", "2.28 | 2.69 | – | 0.596", "2.98 | 3.50 | – | 1.395", "3.71 | 4.36 | – | 2.595"]}, "host_crystal": {"primitive_cell_Å": ["3.1071 0.0000 0.0000", "-1.5536 2.6908 0.0000", "0.0000 0.0000 4.9789"], "supercell_matrix": [[-4, 0, 0], [1, -2, 2], [2, 5, 0]], "nearest_image_Å": 12.4, "means_over_directions_in_r²SCAN": {"optical_permittivity": 4.24, "static_permittivity": 8.23, "mean_longitudinal_optical_phonon_meV": 113}, "masses_of_one_band_and_valley_in_HSE06": {"electron": {"density_of_states": 0.3, "harmonic_mean": 0.3}, "hole": {"density_of_states": 1.6, "harmonic_mean": 0.64}}}, "run_times": ["HSE06 relaxation and search for lower electronic states in our DFT code, 3 runs (160 atoms): 25 to 55 s each on one H100.", "HSE06 in our DFT code: both charges' relaxations, the points of both curves, and the searches for lower electronic states (160 atoms): 179 s on one H100.", "HSE06 relaxation of the perfect supercell, and band edges in the primitive cell, in our DFT code (160 atoms): 16 s on one H200.", "HSE06 electron–phonon couplings with the band edges in our DFT code (160 atoms): 103 s on one H100.", "DD-r²SCAN in our DFT code: both charges' relaxations, the points of both curves, and the searches for lower electronic states (160 atoms): 223 s on one H100.", "DD-r²SCAN relaxation of the perfect supercell, and band edges in the primitive cell, in our DFT code (160 atoms): 17 s on one H200.", "HISS in our DFT code: both charges' relaxations, the points of both curves, and the searches for lower electronic states (160 atoms): 315 s on one H100.", "HISS relaxation of the perfect supercell, and band edges in the primitive cell, in our DFT code (160 atoms): 34 s on one H200.", "r²SCAN in our DFT code: both charges' relaxations, the points of both curves, and the searches for lower electronic states (160 atoms): 656 s on 32 vCPUs (Intel Xeon 6975P-C).", "r²SCAN relaxation of the perfect supercell, and band edges in the primitive cell, in our DFT code (160 atoms): 12 s on one H200."]}